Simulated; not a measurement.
{"formula": "C12H14AgF6N6P", "space_group": "C2/c", "property": "magnetic ground state among collinear orders", "method": {"name": "r²SCAN+rVV10", "program": "dft", "known_error": "On insulators without a U in our tests, it told rightly whether a magnet has a net moment or is an antiferromagnet in 124 of 135, missed measured ordered moments by 0.4 μB on average, and gave an order to 9 of 22 that really have none. Its competing phases and elements may have used any of our builds. Put on one zero, their energies agreed within 0.13 meV per atom in nine of ten, but about one magnetic run in fifty ended in another state."}, "notes": ["r²SCAN+rVV10 puts Cu's and Ag's filled d levels too high, so such a compound's gap is typically 0.6 to 1.1 eV too narrow, and can close."], "values": {"magnetic_order": "none", "kind_of_order_is_decided_in_this_method": true, "net_moment_μB_per_formula_unit": 0.0}, "structure": {"cell": {"a": 15.405, "b": 6.418, "c": 15.743, "beta": 106.89}, "sites": [["Ag", "4c", 0.25, 0.25, 0], ["C", "8f", 0.0322, 0.0575, 0.4277], ["C", "8f", 0.0562, 0.1459, 0.0621], ["C", "8f", 0.1524, 0.1563, 0.5619], ["C", "8f", 0.1632, 0.3513, 0.5248], ["C", "8f", 0.2227, 0.0644, 0.3485], ["C", "8f", 0.2363, 0.2546, 0.3125], ["P", "4e", 0, 0.5687, 0.25], ["N", "8f", 0.0949, 0.0073, 0.5143], ["N", "8f", 0.2028, 0.1074, 0.6444], ["N", "8f", 0.2256, 0.4856, 0.5696], ["H", "8f", 0.0174, 0.0873, 0.8901], ["H", "8f", 0.0438, 0.2899, 0.0232], ["H", "8f", 0.063, 0.1622, 0.3906], ["H", "8f", 0.1041, 0.1779, 0.1264], ["H", "8f", 0.1227, 0.3998, 0.4596], ["H", "8f", 0.1722, 0.0467, 0.8131], ["H", "8f", 0.1955, 0.2975, 0.2463], ["F", "4e", 0, 0.317, 0.25], ["F", "4e", 0, 0.8202, 0.25], ["F", "8f", 0.0559, 0.4323, 0.6774], ["F", "8f", 0.0947, 0.4298, 0.8298]], "relaxed_in": "r²SCAN+rVV10", "starting_structure": "a measured one from the Crystallography Open Database"}, "ground_state": {"method": "r²SCAN+rVV10", "program": "dft", "energy_above_hull_meV_per_atom": 222}, "notes_on_the_results": {"notes": ["Its volume ends 5% smaller than in the measured structure from which it began. The calculation leaves out thermal and zero-point expansion.", "No moments survive from a start with parallel spins."]}}